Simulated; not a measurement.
{"formula": "Y4Pt2Ag", "space_group": "R-3m", "property": "relaxed structure and formation energy", "method": {"name": "r²SCAN", "program": "dft", "known_error": "On alloys and other crystals with few anions or none in our tests, it missed measured formation enthalpies by 0.05 eV per atom and volumes by 1.5% on average. Its competing phases and elements may have used any of our builds. Put on one zero, their energies agreed within 0.13 meV per atom in nine of ten, but about one magnetic run in fifty ended in another state."}, "notes": ["A learned potential took the relaxation's first steps, and DFT finished it. No distortion of lower symmetry was looked for, except any that an order of spins or orbitals brings, so the crystal may be unstable against one.", "The values with spin–orbit coupling rest on a further run, with no atom moved. All the others leave it out.", "The hull is built from a list of measured and predicted phases of these elements, in the same method. Most of those were relaxed by a learned potential and then loosely by DFT, which in a few left the potential's cell as it was.", "In our tests the cohesive energies of 22 transition metals missed by 0.4 eV per atom on average, and a compound carries its elements' errors in proportion.", "The states at the Fermi level are averaged over about 0.1 eV.", "A label such as Y1 counts that element's sites, in the structure's order.", "The formation energy is relative to hcp Y (ferromagnetic in r²SCAN, unlike the real metal; the moments lower that metal by about 40 meV per Y atom), fcc Pt and fcc Ag.", "Our list of phases has no other structure of this formula, so none was compared."], "structure": {"cell": {"a": 4.944, "c": 24.053}, "sites": [["Y", "6c", 0, 0, 0.1277], ["Y", "6c", 0, 0, 0.3784], ["Pt", "6c", 0, 0, 0.2494], ["Ag", "3a", 0, 0, 0]], "relaxed_in": "r²SCAN", "before_relaxation": {"source": "a calculated one from the Alexandria database", "space_group": "R-3m", "cell": {"a": 4.973, "c": 24.123}, "sites": [["Y", "6c", 0, 0, 0.1279], ["Y", "6c", 0, 0, 0.3786], ["Pt", "6c", 0, 0, 0.2492], ["Ag", "3a", 0, 0, 0]]}}, "values": {"formation_energy_eV_per_atom": -0.859, "energy_above_hull_meV_per_atom": 55, "cohesive_energy_eV_per_atom": 5.25, "band_gap_eV": 0.0, "states_at_fermi_level_per_eV_per_atom": 0.66, "unenhanced_sommerfeld_coefficient_mJ_per_K2_per_mol_of_atoms": 1.55, "density_g_per_cm3": 8.35, "volume_Å3_per_atom": 24.24, "magnetic_order": "none", "formation_energy_with_spin_orbit_eV_per_atom": -0.856, "band_gap_with_spin_orbit_eV": 0.0, "states_at_fermi_level_with_spin_orbit_per_eV_per_atom": 0.63, "dimensions_of_bonding": 3, "is_polar": false, "nearest_neighbours_Å": {"Y–Pt": 2.93, "Y–Ag": 3.05}, "neighbours": {"Y1": "4 Pt (1 at 2.93 and 3 at 3.04 Å), 1 Ag at 3.07 Å and 6 Y (3 at 3.42 and 3 at 3.48 Å)", "Y2": "4 Pt (3 at 3.00 and 1 at 3.10 Å), 3 Ag at 3.05 Å and 6 Y (3 at 3.48 and 3 at 3.58 Å)", "Pt": "8 Y at 2.93 to 3.10 Å and 3 Ag at 3.50 Å", "Ag": "8 Y (6 at 3.05 and 2 at 3.07 Å) and 6 Pt at 3.50 Å"}, "lowest_mixture_of_other_formulas": [{"formula": "Y2PtAg", "space_group": "P2_1/m", "share_of_atoms": 0.571, "formation_energy_eV_per_atom": -0.851, "structure_is_by_analogy": true}, {"formula": "Y2Pt", "space_group": "Pnma", "share_of_atoms": 0.429, "formation_energy_eV_per_atom": -0.998, "structure_is_from": "the Materials Project"}], "energy_above_that_mixture_meV_per_atom": 55}, "notes_on_the_results": {"notes": ["No lower state came from starting with parallel or opposed spins."]}, "run_times": {"relaxation_and_ground_state": ["The learned potential PET-MAD, first guess at the structure, which DFT may not use (7 atoms): 11 s on 4 vCPUs (Intel Xeon).", "r²SCAN single point, 17 runs: from 7 s (7 atoms, 196 k-points, light settings) to 27 s (14 atoms, 98 k-points, spin-polarised, light settings) on 4 vCPUs (AMD EPYC), summing to 4.2 min.", "r²SCAN relaxation (7 atoms, 256 k-points, 5 steps): 16 s on 4 vCPUs (AMD EPYC).", "r²SCAN single point with band energies (7 atoms, 256 k-points, bands at 150 k-points): 16 s on 4 vCPUs (AMD EPYC).", "r²SCAN single point with density of states (7 atoms, 108 k-points, 864-point k-mesh for the density of states): 14 s on 4 vCPUs (AMD EPYC).", "r²SCAN+SOC single point with density of states (7 atoms, 108 k-points, 864-point k-mesh for the density of states): 15 s on 16 vCPUs (AMD EPYC).", "Together these used 24 vCPU-minutes."]}}